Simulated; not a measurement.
{"formula": "TaSiAs", "space_group": "P4/nmm", "property": "dilute substitutional solute", "of": {"solute": "P"}, "method": {"name": "r²SCAN supercell, relaxed in a fixed cell and corrected for its strain", "program": "dft", "known_error": "In pure non-magnetic metals, plain r²SCAN missed 22 measured heats of solution by 0.13 eV on average and up to 0.5, 32 changes of volume by 0.6 Å³ and up to 3.8, with transition metals' the worst, and 18 bindings with a vacancy by 0.07 eV and up to 0.2, and all three heats at saturation were 0.3 to 0.7 eV too high; no compound was checked."}, "notes": ["One atom of P took the place of one of As or Si or Ta in a supercell of 48 atoms that repeats every 9.9 Å, and the atoms were relaxed in the fixed cell. Each of three unlike sites was calculated.", "The values leave out spin–orbit coupling."], "values": {"replaces": "As", "heat_of_solution_from_its_element_eV": -0.73, "chemical_potential_of_the_replaced_atom_for_that_heat_from_its_element_eV": -0.48, "heat_of_solution_at_saturation_eV": 0.17, "change_of_volume_Å3_per_solute_atom": -3.1}, "structure": {"origin_choice": 2, "cell": {"a": 3.502, "c": 7.869}, "sites": [["Ta", "2c", 0.25, 0.25, 0.2546], ["Si", "2a", 0.75, 0.25, 0], ["As", "2c", 0.25, 0.25, 0.6126]], "relaxed_in": "r²SCAN", "starting_structure": "a measured one from the Crystallography Open Database"}, "ground_state": {"method": "r²SCAN", "program": "dft", "energy_above_hull_meV_per_atom": 0, "magnetic_order": "none"}, "notes_on_the_results": {"notes": ["Its heat of solution on As is −0.73 eV, counted from black P (space group Cmce; measured enthalpies usually start from red P or else from white P, which lies higher), so dissolving it gives off heat. That is for the growth of the host that favours the solute most, with a chemical potential, counted from the element at 0 K, of −0.48 eV for As, in equilibrium with solid TaSi₂ from the Materials Project and solid Ta₅Si₃ from the Materials Project. The heat would be −0.28 eV on Si and 3.09 eV on Ta, in the growth that favours each. So those differences needn't be site preferences. The P prefers the site of As to that of Si by 0.60 eV where the host is grown poorest in As, and the site of As to that of Si by 0.31 eV where it is poorest in Si or Ta. At saturation the heat on As is 0.17 eV, with chemical potentials, counted from the elements at 0 K, of −0.67 eV for P and −0.25 eV for As, in equilibrium with elemental Si and solid TaP from the Materials Project. The higher the heat at saturation, the less dissolves.", "With the P on As, relaxing moves the nearest atoms: 5 Ta by 0.03 Å inwards; 4 As by 0.01 Å inwards. The P ends 0.02 Å off the site, and as nearest neighbours has 5 Ta at 2.65 to 2.82 Å and 4 As at 3.05 Å. By the cell's stress and the host's bulk modulus, each atom of P would shrink the crystal by 3.1 Å³, or 19% of a mean atom's volume. This state has no moments, and no run started with one on the solute.", "On Si the P would change the volume by −1.0 Å³, and has 4 Si at 2.50 Å and 4 Ta at 2.62 Å. On Ta it would change the volume by +5.3 Å³, ends 0.61 Å off the site, and has 4 Si at 2.31 Å.", "No site between the atoms was calculated. Each cell was relaxed again after the P had been pushed 0.3 Å off its place, so that no symmetry could hold it. That gained no more than 0.02 eV. A lower form may still have been missed. Zero-point motion and the entropy of vibrations are left out."]}, "run_times": {"this_property": ["Choice of a supercell: 2 s on 16 vCPUs (AMD EPYC).", "r²SCAN single point, 3 runs (6 atoms, 1,600 k-points): 12 to 14 s each on 4 vCPUs (AMD EPYC), summing to 39 s.", "r²SCAN single point, 6 runs (48 atoms): from 24 s (3×3×3 k-mesh, spin-polarised) to 52 s (200 k-points) on 16 vCPUs (AMD EPYC), summing to 3.7 min.", "r²SCAN relaxation in a fixed cell, 9 runs (48 atoms, 3×3×3 k-mesh): from 20 s (4 steps) to 76 s (6 steps) on 16 vCPUs (AMD EPYC), summing to 6.1 min.", "Together these used 2.7 vCPU-hours.", "Its runs, timed or not, include those on the perfect crystal, but not any shared ones behind its elements' energies and its competing phases."]}}